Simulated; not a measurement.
{"formula": "C8H5NO", "space_group": "P2_1/c", "property": "band gap", "method": {"name": "HSE06, without phonons or spin–orbit coupling, but for the values that name the coupling", "program": "dft", "known_error": ""}, "notes": ["HSE06's band edges were sought on its k-mesh, at points where the ground state's bands lie at or near their edges, and where its own levels pointed to a narrower gap. So a place that symmetry doesn't fix is usually taken from those bands, and is only rough.", "Coordinates of k are in the reciprocal axes of the conventional cell."], "structure": {"cell": {"a": 3.67, "b": 15.301, "c": 10.488, "beta": 92.13}, "sites": [["C", "4e", 0.0033, 0.1897, 0.2603], ["C", "4e", 0.0492, 0.0331, 0.2955], ["C", "4e", 0.0744, 0.2192, 0.7974], ["C", "4e", 0.1158, 0.1183, 0.3373], ["C", "4e", 0.1233, 0.5186, 0.323], ["C", "4e", 0.1731, 0.6737, 0.3572], ["C", "4e", 0.2322, 0.5887, 0.3996], ["C", "4e", 0.291, 0.129, 0.4596], ["H", "4e", 0.0705, 0.6705, 0.7632], ["H", "4e", 0.1355, 0.5213, 0.8554], ["H", "4e", 0.175, 0.048, 0.8544], ["H", "4e", 0.2628, 0.7286, 0.4157], ["H", "4e", 0.3677, 0.5782, 0.4918], ["O", "4e", 0.2796, 0.1975, 0.8858], ["N", "4e", 0.4299, 0.1293, 0.5606]], "relaxed_in": "r²SCAN+rVV10", "starting_structure": "a measured one from the Crystallography Open Database"}, "values": {"band_gap_eV": 3.9, "gap_type": "indirect, but nearly direct", "valence_top_at": "Γ", "conduction_bottom_at": "near k = (0.07, 0.08, 0.15)", "least_direct_gap_eV": 3.91, "least_direct_gap_at": "Γ", "band_gap_with_spin_orbit_eV": 3.9}, "measured": ["Measured on C16H10N2O2 (P21/c): optical gap 1.7 eV (film, UV-vis absorption edge)."], "ground_state": {"method": "r²SCAN+rVV10", "program": "dft", "energy_above_hull_meV_per_atom": 297, "band_gap_eV": 2.91, "magnetic_order": "none"}, "notes_on_the_results": {"notes": ["At their nearest, the two edges' k-points lie 0.15 Å⁻¹ apart.", "Spin–orbit coupling doesn't change the gap in r²SCAN on this structure, and so is taken not to change HSE06's.", "The remaining notes are on the crystal's structure and ground state.", "Its volume ends 7% smaller than in the measured structure from which it began. The calculation leaves out thermal and zero-point expansion."]}, "run_times": {"this_property": ["HSE06 single point with band energies (60 atoms, 24 k-points, bands at 5 k-points): 46 s on 32 vCPUs (Intel Xeon).", "r²SCAN single point, 2 runs (60 atoms): 12 s (20 k-points) and 16 s (72 k-points) on 16 vCPUs (Intel Xeon).", "r²SCAN single point with band energies, 3 runs (60 atoms, 20 k-points): from 9 s (bands at 20 k-points) to 13 s (bands at 15 k-points) on 16 vCPUs, summing to 35 s.", "r²SCAN+SOC single point with band energies (60 atoms, 20 k-points, with a search for the band edges over many further k-points): 23 s on 16 vCPUs (Intel Xeon).", "Together these used 47 vCPU-minutes.", "Of these, the runs added for a study of the band edges with spin–orbit coupling (methods run: r²SCAN, r²SCAN+SOC) used 23 vCPU-minutes.", "A calculation may also rest on runs that weren't added for it."]}}